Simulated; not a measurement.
{"step": "Al(C2H5)2(acac)* → Al(C2H5)(acac)* + C2H5*", "abbreviations": {"acac": "acetylacetonate, C5H7O2"}, "face": "η₂-CuAl(001)", "about": "Part of a network of reactions for the thermal atomic layer deposition of CuAl on itself. The slab was cut from the crystal at rev-vdW-DF2's lattice (a = 12.064, b = 4.085, c = 6.914 Å), and is 11.3 Å thick, with its lowest 70% of atoms held and Al and Cu outermost. That cell is monoclinic, with β = 124.9°. In rev-vdW-DF2 it had the lowest surface energy of 43 endings of 6 low-index faces that aren't polar, each in its smallest cell, at chemical potentials midway between those of the film's equilibria with its two neighbouring solids. In rev-vdW-DF2's tests of this slab with Cl, CO and an adatom, a finer k-mesh than the energies' moved an energy of adsorption by up to 0.02 eV (1.6%), a wider cell (where the site was the same) by 0.01 eV (1.1%), and more held layers by 0.05 eV (3.6%), where the percentages are of those energies' mean size. The film is taken to be this form of the crystal, though it may grow in another, or be amorphous.", "method": "Plane-wave PAW DFT in our DFT code. rev-vdW-DF2 made the structures and vibrations, from starts that learned potentials proposed, and r²SCAN+rVV10, optB88-vdW and RPBE are single points on those structures. optB88-vdW is close kin to rev-vdW-DF2, so their agreement shows little, and RPBE has no dispersion, so it binds large fragments too weakly. A star marks what is adsorbed. Each fragment is alone in its cell on a clean face, where a film that grows is crowded and rough. Energies are electronic, with no zero-point energy unless they say so. The slab is Al72Cu66, with its lowest 96 atoms held, in a cell of 1.48 nm² by 30 Å, with a dipole correction. Its k-mesh is 2×2 shifted for structures and 3×3 shifted for energies, which are extrapolated from a Gaussian smearing of 0.2 eV. Each energy had a search for lower electronic states. rev-vdW-DF2's also tested for a magnet, and the other methods have spin only where it found one. Wavenumbers are with the slab held still, so by the reduced mass the stretch of a bond to one of its atoms is too low, by up to about half where that atom is much the lighter. Reactants and products are each at their lowest found, and apart, from runs that aren't among those timed here. Free molecules and solids were relaxed in rev-vdW-DF2 too, in cells and meshes of their own, and each method has one cutoff for them and the slab. Atoms count as bonded within 1.22 times the sum of their covalent radii plus 0.1 Å, and hollows of different stacking aren't told apart.", "search": "The learned potential PET-MAD began 18 scans and 40 guesses with the bonds half made, and refined the lowest, which it also tried at 24 other places. Another learned potential climbed from 32 copies of the lowest tops. DFT tried 4 of the lowest paths, and a lower one may exist. Moves between sites and conformers are taken to be faster than the step. One calculator jumped between all these structures, which is the likely cause of any warning on its trajectory's energy.", "known_errors": ["Against 15 barriers of small molecules on Ru, Rh, Ir and NiAl, derived from measurements (three are those of functionals that match molecular beams, one of them RPBE), the mean absolute error was 0.41 eV (46% of the mean size) in rev-vdW-DF2, 0.50 (55%) in r²SCAN+rVV10, 0.35 (39%) in optB88-vdW and 0.16 (18%) in RPBE. On average rev-vdW-DF2 put the 7 from the gas 0.56 eV (77%) too low, the 5 splittings on the surface 0.29 eV (31%) too low and the 3 recombinations 0.28 eV (22%) too high. In rev-vdW-DF2, 29 differences between them of over 0.2 eV (0.87 on average) were 58% off, and 86% had the right sign. So rev-vdW-DF2 missed our pass mark (0.2 eV and 25%, with differences under 50% off and 85% right in sign). RPBE met it. Trends between faces are barely tested. No measured case had a halogen, a precursor or a large ligand, or was on Mo or a silicide.", "In all 26 whole reactions that were checked against tabulated enthalpies (of metal halides, carbonyls and RuO₄), all four methods put the way from the gaseous precursor to the film too far uphill, by a mean 1.6 to 1.9 eV a molecule (47% to 57% of the mean size). Their spread doesn't show this error, and how it's shared among the steps is unknown.", "A random 162 steps were searched again on PET-MAD alone, about three times as hard and from another seed. In rev-vdW-DF2 its top was over 0.1 eV lower (about 14% of a typical barrier) in 24, and that much higher in 11. Only 10 of the lower ones were converged saddles that lead to the products, and those were at most 0.5 eV lower.", "As a test of the program alone, VASP made r²SCAN+rVV10 single points on the same structures for 1099 steps of smaller fragments without spin. Its barriers differed from our DFT code's by a mean 0.004 eV (0.6% of their mean size), and by at most 0.03."], "outcome": "The top is a saddle that was converged on DFT's forces, with a negative curvature along its mode. DFT relaxations from its two sides gave the structures before and after it. Those could stop at 0.05 eV/Å, so either may be a shelf and no true minimum.", "top_above_the_reactants_eV": {"rev-vdW-DF2": 0.52, "r²SCAN+rVV10": 0.42, "optB88-vdW": 0.6, "RPBE": 0.76, "range": "0.34 eV, 59% of their mean size (0.18 eV without RPBE)"}, "top_above_the_free_molecule_eV": {"rev-vdW-DF2": -1.77, "r²SCAN+rVV10": -2.02, "optB88-vdW": -1.91, "RPBE": 0.47, "range": "2.49 eV, 161% of their mean size (0.25 eV without RPBE)", "signs": "differ, but only by RPBE's"}, "reaction_energy_eV": {"rev-vdW-DF2": -0.6, "r²SCAN+rVV10": -0.58, "optB88-vdW": -0.6, "RPBE": -0.7, "range": "0.12 eV, 19% of their mean size (0.02 eV without RPBE)", "signs": "agree"}, "rates": {"about": "By transition-state theory, at kT/h over the highest in free energy of the top and the two sides, with no tunnelling, diffusion or count of equivalent paths. Where two fragments meet, a constant is per site, and is to be multiplied by both coverages. The adsorbate's atoms vibrate harmonically on a rigid slab, with imaginary modes and those under 50 cm⁻¹ raised to that, which understates the entropy of what is loosely bound.", "°C": [200, 300, 400], "forward": {"rev-vdW-DF2_zero_point_change_to_the_top_eV": 0.0, "rev-vdW-DF2_prefactor_over_the_top_at_300_°C_per_s": "8.5e+11", "log10_rate_constant_per_s": {"rev-vdW-DF2": [6.4, 7.4, 8.0], "r²SCAN+rVV10": [7.4, 8.2, 8.8], "optB88-vdW": [5.5, 6.6, 7.4], "RPBE": [3.9, 5.3, 6.3], "range": [3.5, 2.9, 2.5], "range_without_RPBE": [1.9, 1.6, 1.4]}}, "backward": {"rev-vdW-DF2_zero_point_change_to_the_top_eV": 0.02, "rev-vdW-DF2_prefactor_over_the_top_at_300_°C_per_s": "2.2e+11", "log10_rate_constant_per_s": {"rev-vdW-DF2": [-0.8, 1.3, 2.8], "r²SCAN+rVV10": [0.5, 2.4, 3.7], "optB88-vdW": [-1.6, 0.6, 2.2], "RPBE": [-4.4, -1.7, 0.2], "range": [4.9, 4.1, 3.5], "range_without_RPBE": [2.1, 1.8, 1.5]}}, "from_the_gas": {"about": "Of an ideal gas that is trapped at every collision, and then either leaves or takes this step, on 15 sites a nm².", "collisions_per_site_and_s_at_10_Pa": [5900.0, 5400.0, 5000.0], "log10_chance_per_collision": {"rev-vdW-DF2": [0.0, 0.0, 0.0], "r²SCAN+rVV10": [0.0, 0.0, 0.0], "optB88-vdW": [0.0, 0.0, 0.0], "RPBE": [-14.1, -13.1, -12.5], "range": [14.1, 13.1, 12.5], "range_without_RPBE": [0.0, 0.0, 0.0]}}}, "in_rev-vdW-DF2": {"apart": {"Al(C2H5)2(acac)*": "C to 1 Al; O to 1 Al (×2)", "Al(C2H5)(acac)*": "Al to 2 Al and 1 Cu; C to 1 Al; O to 1 Al (×2)", "C2H5*": "C to 1 Al"}, "along_the_path": {"before": {"eV_against_the_top_on_the_structures_mesh": -0.39, "parting_Al1–C9_Å": 1.99, "bonded": "O to 1 Al (×2); C to 1 Al; C to 1 Cu"}, "top": {"eV_against_the_top_on_the_structures_mesh": 0.0, "parting_Al1–C9_Å": 2.14, "bonded": "Al to 2 Al; C to 1 Al; H to 1 Al; O to 1 Al (×2); C to 1 Al and 1 Cu"}, "after": {"eV_against_the_top_on_the_structures_mesh": -0.22, "parting_Al1–C9_Å": 3.18, "bonded": "Al to 3 Al and 1 Cu; C to 1 Al; O to 1 Al (×2); C to 1 Al and 1 Cu"}}, "at_the_top": {"bonds_to_the_slab_Å": {"Al1–Al(s)": [3.08, 3.17], "C9–Al(s)": [2.32], "H10–Al(s)": [1.98], "O21–Al(s)": [1.86], "C24–Cu(s)": [2.16], "C24–Al(s)": [2.5], "O29–Al(s)": [1.84]}, "own_bonds_Å": {"Al1–C2": 1.98, "C2–C5": 1.54, "Al1–C9": 2.14, "C9–C12": 1.54, "C16–C20": 1.49, "Al1–O21": 1.94, "C20–O21": 1.39, "C20–C22": 1.36, "C22–C24": 1.47, "C24–C25": 1.52, "Al1–O29": 1.84, "C24–O29": 1.5}, "bader_charge_e": -1.52, "bader_charges_e": {"Al1": 2.31, "C2": -0.62, "C5": 0.03, "C9": -0.8, "C12": 0.02, "C16": 0.03, "C20": 0.41, "O21": -1.46, "C22": -0.11, "C24": 0.18, "C25": 0.04, "O29": -1.42}, "work_function_eV": {"clean": 4.1, "with_it": 3.73}, "d_band_centre_of_the_bonded_atoms_when_clean_eV": -3.42, "largest_move_of_a_slab_atom_Å": 0.41, "wavenumbers_cm-1": "7 64 70 85 91 95 120 147 150 165 176 196 200 206 211 224 240 258 273 303 320 338 365 388 396 419 477 519 539 555 566 605 653 699 736 830 865 896 910 926 937 951 969 972 998 1006 1011 1038 1146 1178 1181 1185 1216 1251 1280 1348 1355 1358 1364 1374 1402 1410 1412 1424 1430 1437 1444 1446 1456 1575 2738 2889 2896 2914 2915 2918 2932 2948 2949 2961 2962 2975 2977 2986 3006 3018 3058", "structure_Å": "Al1 0.00 0.00 2.32; C2 -0.48 -0.53 4.17; H3 0.32 -1.18 4.58; H4 -0.51 0.35 4.84; C5 -1.83 -1.26 4.23; H6 -2.09 -1.58 5.25; H7 -2.66 -0.63 3.86; H8 -1.82 -2.17 3.60; C9 -0.87 1.95 2.40; H10 -1.40 2.75 1.83; H11 -1.68 1.63 3.08; C12 0.23 2.72 3.16; H13 0.76 2.07 3.88; H14 0.99 3.11 2.46; H15 -0.19 3.56 3.72; C16 1.15 -3.76 2.93; H17 0.51 -3.62 3.81; H18 0.60 -4.41 2.23; H19 2.08 -4.27 3.24; C20 1.45 -2.44 2.30; O21 0.34 -1.82 1.73; C22 2.64 -1.77 2.41; H23 3.44 -2.29 2.93; C24 2.95 -0.40 2.00; C25 3.82 0.34 3.01; H26 4.06 1.35 2.65; H27 3.30 0.44 3.98; H28 4.76 -0.20 3.17; O29 1.72 0.43 1.80; Al(s) -1.43 1.67 0.17; Al(s) 2.03 0.85 0.04; Al(s) -0.25 -2.16 0.00; Cu(s) 4.00 -0.63 0.12"}}, "notes": ["Whatever has over nine atoms other than H is in a wider cell than the rest. Each energy is taken against its own cell's clean slab.", "No barrier was sought between the gas and its adsorbed state."], "doubts": ["Some of these results are doubtful; see the notes after them."], "notes_on_the_results": {"doubts": ["On a rigid slab the saddle has no imaginary mode, so its lowest one is left out of the rates."]}, "run_times": ["a search for a fragment's poses with the learned potential PET-MAD (167 atoms): 2,303 s on 16 vCPUs (AMD EPYC).", "a search for a step's saddles with the learned potential PET-MAD (167 atoms): 4,303 s on 16 vCPUs (Intel Xeon).", "rev-vdW-DF2 search for a saddle and its ends in our DFT code, with the learned potential PET-MAD choosing the steps, 2 runs (167 atoms): 1,162 to 2,054 s each on 16 vCPUs (AMD EPYC).", "rev-vdW-DF2 relaxation of a slab in our DFT code (138 atoms): 83 s on 16 vCPUs (AMD EPYC).", "rev-vdW-DF2 single point on a slab in our DFT code, with a search for lower electronic states, 2 runs (138 atoms): 58 to 892 s each on 16 vCPUs (AMD EPYC, Intel Xeon).", "r²SCAN+rVV10 single point on a slab in our DFT code, with a search for lower electronic states, 2 runs (138 to 167 atoms): 311 to 377 s each on 16 vCPUs (AMD EPYC).", "optB88-vdW single point on a slab in our DFT code, with a search for lower electronic states, 2 runs (138 to 167 atoms): 127 to 238 s each on 16 vCPUs (AMD EPYC, Intel Xeon).", "RPBE single point on a slab in our DFT code, with a search for lower electronic states, 2 runs (138 to 167 atoms): 166 to 192 s each on 16 vCPUs (Intel Xeon).", "searches for saddles and their ends with a learned potential, and not DFT (167 atoms): 48 s on one shared H100.", "a run of our DFT code that needed more memory (167 atoms): 1,482 s on 16 vCPUs (Intel Xeon).", "rev-vdW-DF2 single point on a slab in our DFT code, with a search for lower electronic states (167 atoms): 593 s on 32 vCPUs (AMD EPYC).", "rev-vdW-DF2 force constants of an adsorbate by finite differences in our DFT code, 5 runs (167 atoms): 1,036 to 2,011 s each on 16 vCPUs (AMD EPYC, Intel Xeon)."]}